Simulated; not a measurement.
{"formula": "Sr3MgCu3", "space_group": "Cmcm", "property": "relaxed structure and formation energy", "method": {"name": "r²SCAN", "program": "dft", "known_error": "On alloys and other crystals with few anions or none in our tests, it missed measured formation enthalpies by 0.05 eV per atom and volumes by 1.5% on average. Its competing phases and elements may have used any of our builds. Put on one zero, their energies agreed within 0.13 meV per atom in nine of ten, but about one magnetic run in fifty ended in another state."}, "notes": ["The hull is built from a list of measured and predicted phases of these elements, in the same method. Most of those were relaxed by a learned potential and then loosely by DFT, which in a few left the potential's cell as it was.", "In our tests the cohesive energies of 22 transition metals missed by 0.4 eV per atom on average, and a compound carries its elements' errors in proportion.", "The states at the Fermi level are averaged over about 0.1 eV.", "A label such as Sr1 counts that element's sites, in the structure's order.", "The formation energy is relative to fcc Sr (ferromagnetic in r²SCAN, unlike the real metal; the moments lower that metal by about 8 meV per Sr atom), hcp Mg and fcc Cu.", "Our list of phases has no other structure of this formula, so none was compared."], "values": {"formation_energy_eV_per_atom": -0.021, "energy_above_hull_meV_per_atom": 66, "cohesive_energy_eV_per_atom": 2.7, "band_gap_eV": 0.0, "states_at_fermi_level_per_eV_per_atom": 0.46, "unenhanced_sommerfeld_coefficient_mJ_per_K2_per_mol_of_atoms": 1.09, "density_g_per_cm3": 4.2, "volume_Å3_per_atom": 27.0, "magnetic_order": "none", "dimensions_of_bonding": 3, "is_polar": false, "nearest_neighbours_Å": {"Cu–Cu": 2.55, "Mg–Cu": 2.83, "Sr–Cu": 3.07}, "neighbours": {"Sr1": "7 Cu (2 at 3.07, 4 at 3.25 and 1 at 3.64 Å), 2 Mg at 3.70 Å and 6 Sr (2 at 3.90 and 4 at 3.97 Å)", "Sr2": "6 Cu at 3.24 to 3.40 Å, 3 Mg (2 at 3.65 and 1 at 3.68 Å) and 5 Sr (1 at 3.90, 2 at 3.93 and 2 at 3.97 Å)", "Mg": "4 Cu at 2.83 Å and 8 Sr (4 at 3.65, 2 at 3.68 and 2 at 3.70 Å) [icosahedron]", "Cu1": "2 Cu at 2.55 Å (121° apart) and 7 Sr (2 at 3.07, 4 at 3.27 and 1 at 3.64 Å)", "Cu2": "1 Cu at 2.55 Å, 2 Mg at 2.83 Å and 6 Sr at 3.24 to 3.40 Å"}, "lowest_mixture_of_other_formulas": [{"formula": "SrCu", "space_group": "P6_3/mmc", "share_of_atoms": 0.743, "formation_energy_eV_per_atom": -0.076, "structure_is_from": "the Materials Project"}, {"formula": "SrMg2", "space_group": "P6_3/mmc", "share_of_atoms": 0.171, "formation_energy_eV_per_atom": -0.111, "structure_is_from": "the Materials Project"}, {"formula": "MgCu2", "space_group": "Fd-3m", "share_of_atoms": 0.086, "formation_energy_eV_per_atom": -0.126, "structure_is_from": "the Materials Project"}], "energy_above_that_mixture_meV_per_atom": 66}, "structure": {"cell": {"a": 4.417, "b": 11.558, "c": 14.812}, "sites": [["Sr", "4c", 0, 0.006, 0.25], ["Sr", "8f", 0, 0.2883, 0.1056], ["Mg", "4a", 0, 0, 0], ["Cu", "4c", 0, 0.6909, 0.25], ["Cu", "8f", 0, 0.4172, 0.6003]], "relaxed_in": "r²SCAN", "before_relaxation": {"source": "a calculated one from the Alexandria database", "space_group": "Cmcm", "cell": {"a": 4.371, "b": 11.623, "c": 15.045}, "sites": [["Sr", "4c", 0, 0.0102, 0.25], ["Sr", "8f", 0, 0.2914, 0.1055], ["Mg", "4a", 0, 0, 0], ["Cu", "4c", 0, 0.7007, 0.25], ["Cu", "8f", 0, 0.4138, 0.6006]]}}, "notes_on_the_results": {"notes": ["DFT reaches this structure both by itself and after a learned potential has taken the relaxation's first steps. No distortion of lower symmetry was looked for, except any that an order of spins or orbitals brings, so the crystal may be unstable against one.", "The relaxed crystal is itself among the listed phases, one from Alexandria.", "No lower state came from starting with parallel or opposed spins."]}, "run_times": {"relaxation_and_ground_state": ["The learned potential PET-MAD, first guess at the structure, which DFT may not use (14 atoms): 19 s on 4 vCPUs (AMD EPYC).", "r²SCAN single point, 3 runs (14 atoms): from 19 s (96 k-points, light settings) to 91 s (24 k-points, spin-polarised) on 4 vCPUs (AMD EPYC), summing to 2.6 min.", "r²SCAN single point, 9 runs: from 13 s (14 atoms, 96 k-points, spin-polarised, light settings) to 1.7 min (28 atoms, 48 k-points, spin-polarised, light settings) on 16 vCPUs (AMD EPYC), summing to 5.7 min.", "r²SCAN relaxation, 2 runs (14 atoms): 9 s (40 k-points, 4 steps) and 17 s (120 k-points, 5 steps) on 16 vCPUs (AMD EPYC).", "r²SCAN single point with band energies (14 atoms, 180 k-points, bands at 130 k-points): 24 s on 16 vCPUs (AMD EPYC).", "Together these used 1.9 vCPU-hours."]}}